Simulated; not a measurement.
{"formula": "Zn5Ga4", "space_group": "I4/mmm", "property": "plasma frequency and Fermi velocity", "method": {"name": "r²SCAN", "program": "The DFT code and BoltzTraP2 26.3.1", "known_error": "In our tests on 28 metals, its plasma frequencies missed the measured ones by 13% in the median and were mostly too high, most of all in the magnets Fe and FeSn, at 1.7 and 2.6 times the measured."}, "notes": ["BoltzTraP2 interpolated the bands from 2556 irreducible k-points. The sums over the Fermi surface are at 300 K, without spin–orbit coupling. The plasma frequency is Drude's, unscreened. All electrons are taken to have one mean free path λ, which isn't calculated. Correlations that make electrons heavier are left out."], "structure": {"cell": {"a": 10.805, "c": 2.531}, "sites": [["Zn", "2a", 0, 0, 0], ["Zn", "8h", 0.3327, 0.3327, 0], ["Ga", "8i", 0.3243, 0, 0]], "relaxed_in": "r²SCAN", "starting_structure": "a calculated one from the Alexandria database"}, "values": {"plasma_frequency_eV": 9.45, "rms_fermi_velocity_1e5_m_per_s": 12.8, "resistivity_times_mean_free_path_1e-16_ohm_m2": 7.68, "lowest_plasma_frequency_eV": 8.89, "highest_plasma_frequency_eV": 9.71, "resistivity_times_mean_free_path_along_best_axis_1e-16_ohm_m2": 7.62, "resistivity_times_mean_free_path_along_worst_axis_1e-16_ohm_m2": 7.83}, "ground_state": {"method": "r²SCAN", "program": "dft", "energy_above_hull_meV_per_atom": 113, "magnetic_order": "none"}, "notes_on_the_results": {"notes": ["The plasma frequency is 9.71 eV in the ab plane and 8.89 along c, with a root mean square of 9.45. On their own k-mesh, these sums have 0.34 states per eV and atom at the Fermi level.", "The resistivity times λ is 7.62 × 10⁻¹⁶ Ω m² in the ab plane and 7.83 along c, with a harmonic mean of 7.68."]}, "run_times": {"this_property": ["r²SCAN single point with band energies (9 atoms, 320 k-points, bands at 78 k-points): 13 s on 4 vCPUs (AMD EPYC).", "r²SCAN single point with band energies, 10 runs (9 atoms, 320 k-points): from 8 s (bands at 165 k-points) to 21 s (bands at 852 k-points) on 16 vCPUs (AMD EPYC), summing to 2.4 min.", "BoltzTraP2, band interpolation and Boltzmann transport, 5 runs (9 atoms, 6 bands): from 12 s (165 irreducible k-points) to 52 s (2,556 irreducible k-points) on 4 vCPUs (Intel Xeon), summing to 1.8 min.", "Together these used 45 vCPU-minutes."]}}